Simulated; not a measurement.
{"formula": "K4Ni(N3)6·2H2O", "space_group": "P-1", "property": "effective masses", "method": {"name": "r²SCAN without spin–orbit coupling or phonons, as the bare bands' conductivity masses, averaged over each edge's carriers at 300 K", "program": "The DFT code and BoltzTraP2 26.3.1"}, "notes": ["A carrier's mass is the harmonic mean over directions.", "The distance to the next band is the least at one k-point, among the states within 0.1 eV of the edge.", "The moments are held in their order, which a real crystal may have lost at 300 K. Another order, even of nearly the same energy, can halve or double a heavy mass.", "Values are capped at 50 mₑ. A heavier mass is only rough, and the interpolation's noise can make it far too light.", "Coordinates of k are in the reciprocal axes of the conventional cell.", "The remaining notes are on the crystal's structure and ground state.", "r²SCAN makes azides too stable beside N₂. So an azide can seem stable though the real one would release energy by giving off N₂.", "r²SCAN can choose the wrong magnetic order, or give one to a crystal that really has none."], "caution": "Some of these results are doubtful; see the notes after them.", "values": {"electron_mass_mₑ": "over 50", "electron_masses_by_direction_mₑ": {"at 13° from the normal to the ac plane": 24, "at 8° from a": "over 50", "normal to the ab plane": "over 50"}, "electron_density_of_states_mass_mₑ": 15, "effective_density_of_conduction_states_at_300_K_per_cm3": 1.4e+21, "conduction_bottom_at": "zone-boundary point k = (0, 0, 0.5)", "distance_to_the_next_conduction_band_of_its_spin_eV": 0.02, "hole_mass_mₑ": 20, "hole_masses_by_direction_mₑ": {"at 9° from a": 9.6, "at 13° from the normal to the ac plane": 21, "normal to the ab plane": "over 50"}, "hole_density_of_states_mass_mₑ": 9.0, "effective_density_of_valence_states_at_300_K_per_cm3": 6.7e+20, "valence_top_at": "Γ", "distance_to_the_next_valence_band_of_its_spin_eV": 0.0}, "structure": {"cell": {"a": 6.457, "b": 11.038, "c": 11.203, "alpha": 79.82, "beta": 89.09, "gamma": 83.57}, "sites": [["K", "2i", 0.1618, 0.01, 0.364], ["K", "2i", 0.2167, 0.9886, 0.8694], ["K", "2i", 0.2304, 0.5929, 0.0684], ["K", "2i", 0.2631, 0.4138, 0.429], ["Ni", "2i", 0.265, 0.4954, 0.7473], ["O", "2i", 0.2312, 0.9965, 0.1182], ["O", "2i", 0.2632, 0.0014, 0.6088], ["N", "2i", 0.0078, 0.6916, 0.8217], ["N", "2i", 0.0125, 0.4032, 0.2105], ["N", "2i", 0.0297, 0.7833, 0.8547], ["N", "2i", 0.0306, 0.2995, 0.7217], ["N", "2i", 0.019, 0.7903, 0.22], ["N", "2i", 0.0463, 0.7855, 0.5313], ["N", "2i", 0.0791, 0.3922, 0.6627], ["N", "2i", 0.1687, 0.6993, 0.5556], ["N", "2i", 0.2452, 0.3793, 0.9217], ["N", "2i", 0.2921, 0.6103, 0.5797], ["N", "2i", 0.3462, 0.2828, 0.9469], ["N", "2i", 0.4489, 0.1872, 0.9726], ["N", "2i", 0.4496, 0.6071, 0.8297], ["N", "2i", 0.4581, 0.2032, 0.276], ["N", "2i", 0.464, 0.6174, 0.2868], ["N", "2i", 0.4795, 0.7138, 0.3161], ["N", "2i", 0.4942, 0.703, 0.7764], ["N", "2i", 0.4924, 0.8088, 0.3454], ["H", "2i", 0.3061, 0.0673, 0.0869], ["H", "2i", 0.3356, 0.073, 0.6141], ["H", "2i", 0.3293, 0.9228, 0.1218], ["H", "2i", 0.3612, 0.9285, 0.6376]], "relaxed_in": "r²SCAN", "starting_structure": "a calculated one from the Materials Cloud three-dimensional crystals database, as copied in the data set Massive Atomic Diversity"}, "ground_state": {"method": "r²SCAN", "program": "dft", "energy_above_hull_meV_per_atom": 188, "magnetic_order": "antiferromagnetic", "kind_of_order_is_decided_in_this_method": false}, "notes_on_the_results": {"notes": ["Electrons, whose edge lies at the zone-boundary point k = (0, 0, 0.5): 23.9 mₑ at 13° from the normal to the ac plane, 110 at 8° from a and 19000 normal to the ab plane, with a harmonic mean of 59. Their density-of-states mass, with all bands and valleys, is 14.6 mₑ. At the edge's own wavevector, the next band of its spin lies 0.11 eV higher. Among the states within 0.1 eV of the edge, that vertical distance falls to about 0.02 eV.", "The valence band comes within 0.02 eV of its top at the zone-boundary point k = (0, 0, 0.5) too.", "Holes, whose edge lies at Γ: 9.60 mₑ at 9° from a, 20.9 at 13° from the normal to the ac plane and 3700 normal to the ab plane, with a harmonic mean of 19.7. Their band comes within 0.02 eV of that edge at the zone-boundary point k = (0, 0, 0.5), where the gap counts as direct. Their density-of-states mass, with all bands and valleys, is 8.98 mₑ. At the edge's own wavevector, the next band of its spin lies 0.15 eV lower. Among the states within 0.1 eV of the edge, that vertical distance falls to zero.", "The gap of these bands, 2.37 eV, is well under HSE06's, 4.03, but HSE06 can overstate the gaps of such compounds, so either may be the nearer.", "The remaining notes are on the crystal's structure and ground state.", "The magnetic order is undecided, since the lowest states are too close to rank with confidence.", "The gap depends on the order: in r²SCAN and on the same k-points, another state, with a net moment of 2.0 μB per formula unit, has a gap that is 0.05 eV narrower.", "Without a U, the gap in r²SCAN of a compound with moments on an open d shell can be several times too narrow."], "on_the_method": {"known_error": "We have no test on magnets or on bands as narrow as its electrons' and holes', whose masses depend strongly on the functional, and whose real carriers often hop as small polarons."}}, "run_times": {"this_property": ["r²SCAN single point with band energies, 4 runs (58 atoms, 54 k-points, spin-polarised): from 2.8 min (bands at 37 k-points) to 12 min (bands at 320 k-points) on 16 vCPUs (AMD EPYC), summing to 31 min.", "BoltzTraP2, band interpolation and Boltzmann transport (58 atoms, 14 bands, 77 irreducible k-points): 3 s on 4 vCPUs (AMD EPYC).", "Together these used 8.4 vCPU-hours."]}}